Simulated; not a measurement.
{"formula": "MgRhZn4", "space_group": "Pmma", "property": "electric field gradients and quadrupole couplings", "method": {"name": "r²SCAN", "program": "dft", "known_error": "In our tests on 74 crystals, 83 quadrupole couplings of various elements lay typically 10% from the measured ones, and within 25% four times in five, though small ones can be far off."}, "notes": ["The gradients are for atoms at rest. Vzz is the tensor's principal value of largest size. A coupling is the size of eQVzz/h, for the isotope's tabulated quadrupole moment Q (Stone, IAEA, INDC(NDS)-0833, 2021). A site's number counts its element's sites in the structure's order."], "caution": "Some of these results are doubtful; see the notes after them.", "values": {"sites": {"Mg": {"Vzz_1e21_V_per_m2": -1.01, "asymmetry": 0.56, "isotope": "25Mg", "quadrupole_coupling_size_MHz": 4.87, "highest_NQR_line_MHz": 1.38}, "Rh": {"Vzz_1e21_V_per_m2": 2.18, "asymmetry": 0.03}, "Zn1": {"Vzz_1e21_V_per_m2": -9.62, "asymmetry": 0.37, "Vzz_axis": "towards a neighbouring Rh", "isotope": "67Zn", "quadrupole_coupling_size_MHz": 28.4, "highest_NQR_line_MHz": 8.3}, "Zn2": {"Vzz_1e21_V_per_m2": -4.96, "asymmetry": 0.65, "Vzz_axis": "along c", "isotope": "67Zn", "quadrupole_coupling_size_MHz": 14.6, "highest_NQR_line_MHz": 4.1}, "Zn3": {"Vzz_1e21_V_per_m2": -4.51, "asymmetry": 0.6, "Vzz_axis": "at 34° to its shortest bond (to Rh)", "isotope": "67Zn", "quadrupole_coupling_size_MHz": 13.3, "highest_NQR_line_MHz": 3.76}}}, "structure": {"cell": {"a": 8.582, "b": 2.922, "c": 7.261}, "sites": [["Mg", "2e", 0.25, 0, 0.4503], ["Rh", "2e", 0.25, 0, 0.8209], ["Zn", "2a", 0, 0, 0], ["Zn", "2f", 0.25, 0.5, 0.117], ["Zn", "4j", 0.0295, 0.5, 0.6801]], "relaxed_in": "r²SCAN", "starting_structure": "a calculated one from the Alexandria database"}, "ground_state": {"method": "r²SCAN", "program": "dft", "energy_above_hull_meV_per_atom": 117, "magnetic_order": "none"}, "notes_on_the_results": {"notes": ["At Mg and Rh, a coarser mesh of k-points may change the gradient by up to a quarter, or by 0.04 × 10²¹ V/m² where it is small."]}, "run_times": {"this_property": ["r²SCAN single point with electric field gradients (12 atoms, 1,092 k-points): 35 s on 16 vCPUs (Intel Xeon).", "r²SCAN single point with electric field gradients (12 atoms, 480 k-points): 23 s on 4 vCPUs (AMD EPYC).", "Together these used 11 vCPU-minutes."]}}